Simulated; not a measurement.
{"material": "amorphous Al₂O₃", "defect": "Ce in place of Al", "method": "These results are calculated by density functional theory, in the hybrid HSE06 unless a key names another functional. The film is modelled by 6 periodic cells, with no surface, which were chosen from 8 for a low energy and a wide gap. First the learned potential PET-MAD-S 1.6 quenched them from the melt at about 60 K/ps, with springs to keep hot anions from pairing. r²SCAN then aged each by keeping whichever of over 100 local disturbances lowered it, and r²SCAN+rVV10 relaxed it to zero stress. Plain r²SCAN then relaxed its atoms once more. Each site is a random Al atom of a cell. The film only relaxes about the defect, and isn't melted or annealed with it, so an impurity that was there during growth may be bonded otherwise. Our plane-wave PAW DFT code relaxed each charge at fixed volume and spin, first in r²SCAN (500 eV) from distorted starts and from the neighbouring charges' structures, and then in HSE06 (450 eV) from the best of those, at the k-point (¼, ¼, ¼), with Γ too for the band edges. Spin–orbit coupling and zero-point motion are left out. Charged cells have Kumagai and Oba's correction, and vertical levels that of Gake et al., both in our own code, with the film's dielectric constants from perturbation theory in r²SCAN, at Γ in one to three of its cells.", "known_error": "In our tests, mostly on vacancies, H and main-group guests in oxides and nitrides, a site's thermodynamic level in HSE06 moved by 0.05 eV in VASP at the same structures (root mean square), by 0.2 in a cell four times as large, and by 0.2 with 60% more starts, which moved a mean of six sites by 0.1. Most hardly moved, and a few by 1 eV or more. Those starts moved HSE06's vertical levels by 0.4 eV, and formation energies in both HSE06 and r²SCAN by 0.2, apart from two sites in Si₃N₄. Where we compared them, HSE06's gaps of such cells lay from about 1.5 eV under measured ones (SiO₂ and AlN) to about 1 over (Nb₂O₅), so whether a level near an edge is in a real film's gap isn't settled.", "check_against_measurements": "In HSE06, eleven vertical levels in amorphous oxides were 0.9 eV from measured absorption, photoemission and detrapping energies (root mean square), which misses our bar of 0.6, though an absorption also has the attraction that these leave out. The error in a change was 1.2 eV, against 2.1 for predicting none. HSE06's thermodynamic levels in two silicate glasses failed against redox potentials in melts: under 80% of pairs were in order, and changes were worse than predicting none. A melt compensates each charge and these cells don't, and the errors follow the defect's charge, by about 1 eV for each unit.", "definitions": "A level is the Fermi level at which two relaxed charges are equal in energy, whatever barrier lies between them. A vertical level keeps the atoms of its first charge, and has no attraction between electron and hole. Each method's edges are its own highest filled and lowest empty levels of the same cell with nothing added. They can be tail states, and they and the film's own traps can lie on the miscoordinated atoms that a fast quench leaves. U is the level at which a charge gains an electron less that at which it loses one. It is given only at sites where every carrier is on or beside the defect, and the spin on the Ce changes in both steps with no bond between anions made or broken, so its mean needn't be the difference of the mean levels. A carrier counts as spread if under about half of it lies in a sphere of 15 atoms' volume. So small a cell can't hold a shallow, hydrogen-like state. A state with no unpaired electron is spin-restricted. Each method has its own state of each charge, which is the lowest that it found, except that one with a spread carrier has to be 0.7 eV lower to count, and one with a carrier trapped elsewhere 0.5 eV. Charges that weren't tried can be lower, as the film itself can trap further carriers. A bond is any contact within 0.45 Å of the covalent radii's sum that no third atom bridges at over 80°. Formation energies have the Fermi level at the method's own valence edge, and exchange atoms with fcc Ce and fcc Al. They leave out what the glass itself gained, where undoing the defect shows a gain. If the Ce held all the change, its formal valence would be the charge plus 3.", "charges_tried": ["+1", "0", "−1"], "sites": 6, "levels": [{"charges": "+1/0", "above_valence_edge_in_hse06_ev": {"mean": 2.46, "standard_deviation": 0.5, "sites": 6}, "below_conduction_edge_in_hse06_ev": {"mean": 3.0, "standard_deviation": 0.39, "sites": 6}, "above_valence_edge_by_site_in_hse06_ev": [3.28, 2.55, 2.66, 1.85, 2.16, 2.26], "above_valence_edge_in_r2scan_ev": {"mean": 2.02, "standard_deviation": 0.47, "sites": 6}}, {"charges": "0/−1", "above_valence_edge_in_hse06_ev": {"mean": 5.57, "standard_deviation": 0.36, "sites": 6}, "below_conduction_edge_in_hse06_ev": {"mean": -0.11, "standard_deviation": 0.24, "sites": 6}, "above_valence_edge_by_site_in_hse06_ev": [5.95, 5.91, 5.81, 5.19, 5.28, 5.28], "above_valence_edge_where_all_carriers_are_on_or_beside_the_defect_in_hse06_ev": {"mean": 5.59, "standard_deviation": 0.45, "sites": 2}, "above_valence_edge_in_r2scan_ev": {"mean": 4.56, "standard_deviation": 0.36, "sites": 6}, "notes_on_hse06": ["At 4 of the 6 sites a carrier lies mainly on the film's atoms beyond the defect's first neighbours at charge −1, in a trap that the film has anyway or that the defect made.", "At 3 of the 6 sites it lies above the conduction edge, so charge −1 is at best metastable."]}], "vertical_levels": [{"from_charge": "+1", "to_charge": "0", "above_valence_edge_in_hse06_ev": {"mean": 3.86, "standard_deviation": 0.46, "sites": 6}, "below_conduction_edge_in_hse06_ev": {"mean": 1.61, "standard_deviation": 0.37, "sites": 6}, "above_valence_edge_by_site_in_hse06_ev": [4.53, 4.03, 4.03, 3.17, 3.6, 3.78]}, {"from_charge": "0", "to_charge": "+1", "above_valence_edge_in_hse06_ev": {"mean": 1.11, "standard_deviation": 0.54, "sites": 6}, "below_conduction_edge_in_hse06_ev": {"mean": 4.36, "standard_deviation": 0.42, "sites": 6}, "above_valence_edge_by_site_in_hse06_ev": [2.06, 1.11, 1.32, 0.6, 0.69, 0.87]}, {"from_charge": "−1", "to_charge": "0", "above_valence_edge_in_hse06_ev": {"mean": 3.95, "standard_deviation": 0.99, "sites": 2}, "below_conduction_edge_in_hse06_ev": {"mean": 1.48, "standard_deviation": 0.82, "sites": 2}, "above_valence_edge_by_site_in_hse06_ev": [null, 4.65, null, null, 3.25, null], "notes_on_hse06": ["At 4 of the 6 sites there is no value, as a carrier lay away from the defect, the orbital nearest the gap wasn't the defect's, the changed state wasn't found on it, or a calculation failed. The mean leaves such sites out."]}], "u_by_charge_in_hse06_ev": {"0": {"mean": 3.24, "standard_deviation": 0.17, "sites": 2}}, "states_in_hse06": [{"charge": "+1", "sites_where_it_is_the_lowest_of_the_charges_tried_somewhere_in_the_gap": 6, "sites_by_unpaired_electrons": {"0": 6}, "bonds_of_the_added_Ce": {"O": {"mean_number": 6.5, "mean_length_angstrom": 2.32}}, "formation_energy_in_r2scan_ev": {"mean": -1.43, "standard_deviation": 0.47, "sites": 6}}, {"charge": "0", "sites_by_where_its_carriers_lie": {"on or beside the defect": 6}, "sites_where_it_is_the_lowest_of_the_charges_tried_somewhere_in_the_gap": 6, "sites_by_unpaired_electrons": {"1": 6}, "sites_by_element_with_most_spin": {"Ce": 6}, "spin_on_the_added_Ce_where_the_state_has_unpaired_electrons": {"mean": 0.99, "standard_deviation": 0.0, "sites": 6}, "bonds_of_the_added_Ce": {"O": {"mean_number": 6.3, "mean_length_angstrom": 2.41}}, "formation_energy_in_r2scan_ev": {"mean": 0.59, "standard_deviation": 0.67, "sites": 6}}, {"charge": "−1", "sites_by_where_its_carriers_lie": {"some trapped elsewhere in the film": 4, "on or beside the defect": 2}, "sites_where_it_is_the_lowest_of_the_charges_tried_somewhere_in_the_gap": 3, "sites_by_unpaired_electrons": {"2": 6}, "sites_by_element_with_most_spin": {"Ce": 6}, "the_guests_spin_and_bonds_are_of": "the 2 of these sites with no carrier elsewhere", "spin_on_the_added_Ce_where_the_state_has_unpaired_electrons": {"mean": 1.42, "standard_deviation": 0.19, "sites": 2}, "bonds_of_the_added_Ce": {"O": {"mean_number": 6.5, "mean_length_angstrom": 2.58}, "Al": {"mean_number": 0.5, "mean_length_angstrom": 3.01}}, "formation_energy_in_r2scan_ev": {"mean": 5.15, "standard_deviation": 0.91, "sites": 6}}], "film": {"cells": 6, "atoms_in_a_cell": {"Al": 44, "O": 66}, "atoms_of_all_its_cells_by_number_of_bonds_in_r2scan": {"Al": {"4": 123, "5": 122, "6": 19}, "O": {"2": 13, "3": 342, "4": 41}}, "density_in_r2scan_rvv10_g_per_cm3": 3.18, "static_dielectric_constant_in_r2scan": 7.95, "electronic_dielectric_constant_in_r2scan": 2.79, "gap_in_hse06_ev": 5.46, "gap_in_r2scan_ev": 4.36, "cells_found_to_trap_one_hole_stably_with_nothing_added_in_hse06": "6 of 6", "level_of_that_hole_above_valence_edge_in_hse06_ev": {"mean": 0.62, "standard_deviation": 0.25, "sites": 6}, "cells_found_to_trap_one_electron_stably_with_nothing_added_in_hse06": "0 of 6"}, "run_times": ["a batch of r²SCAN relaxations in our DFT code, 85 runs (110 atoms): 11 to 6,891 s each on 16 vCPUs (AMD EPYC).", "a batch of r²SCAN single points in our DFT code, 6 runs (110 atoms): 9 to 12 s each on 16 vCPUs (AMD EPYC).", "a batch of HSE06 relaxations in our DFT code, 32 runs (110 atoms): 51 to 28,556 s each on 16 vCPUs (AMD EPYC).", "a batch of HSE06 single points in our DFT code, 12 runs (110 atoms): 19 to 4,947 s each on 16 vCPUs (AMD EPYC)."]}